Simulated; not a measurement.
{"formula": "Co2NiPt8", "space_group": "C2/m", "property": "Bader charges", "method": {"name": "r²SCAN, with Bader's analysis of the density", "program": "our DFT code", "known_error": "In our tests on over 100 crystals, our DFT code's and VASP's mean charges of an element differed by 0.01 e in the median, and by about 0.3 e at most, in perchlorates, where our DFT code's match a calculation with all the electrons."}, "notes": ["Sites are numbered by element in the order of the structure's list, and are given only where an element's atoms differ by 0.05 e or more.", "A Bader charge is not an oxidation state: in a salt it's usually smaller, and in an alloy it also counts how the atoms share the space.", "Our own script averages the atoms' charges, and gives any maximum of the density on a bond between two like atoms of a non-metal or metalloid to those atoms.", "Electrons between the atoms, as in an electride, count as an atom's unless the density has a maximum there.", "The values leave out spin–orbit coupling.", "The remaining notes are on the crystal's structure and ground state.", "r²SCAN puts the magnetic metals Cr, Fe and Co too low in energy beside many of their compounds, so one that has been made can seem unstable, most of all where that element is among its competing phases.", "r²SCAN can give a metal moments that are too large, or that the real one lacks, and can choose the wrong order."], "structure": {"cell": {"a": 13.892, "b": 3.861, "c": 6.082, "beta": 105.04}, "sites": [["Co", "4i", 0.2722, 0, 0.3654], ["Ni", "2a", 0, 0, 0], ["Pt", "4i", 0.0962, 0, 0.4535], ["Pt", "4i", 0.1803, 0, 0.916], ["Pt", "4i", 0.3593, 0, 0.8063], ["Pt", "4i", 0.4528, 0, 0.2693]], "relaxed_in": "r²SCAN", "starting_structure": "a calculated one from the Alexandria database"}, "values": {"mean_charges_e": {"Co": 0.69, "Ni": 0.52, "Pt": -0.24}, "charges_of_unlike_sites_e": {"Pt1": -0.27, "Pt2": -0.22, "Pt3": -0.27, "Pt4": -0.19}, "mean_basin_volumes_Å3": {"Co": 9.8, "Ni": 10.1, "Pt": 16.0}}, "ground_state": {"method": "r²SCAN", "program": "our DFT code", "energy_above_hull_meV_per_atom": 31, "magnetic_order": "ferromagnetic"}, "run_times": {"this_property": ["Our DFT code, r²SCAN single point with Bader charges, with its SCF unconverged (11 atoms, 588 k-points, spin-polarised): 4.9 min on 16 vCPUs (AMD EPYC).", "Our DFT code, r²SCAN single point with Bader charges (11 atoms, 588 k-points, spin-polarised): 5.8 min on 32 vCPUs (AMD EPYC).", "Together these used 4.4 vCPU-hours."]}}